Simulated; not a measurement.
{"formula": "WRu2Pt", "space_group": "P4/mmm", "property": "optical response and colour of a metal", "method": {"name": "r²SCAN", "program": "dft", "known_error": "In our tests on 21 metals, its reflectance near 633 nm missed the measured one by 4 percentage points in the median, but by 19 to 28 in copper, TiN and AuAl₂, and in an earlier test by 38 in VN."}, "notes": ["The spectrum is that of independent particles, without local fields or spin–orbit coupling. The free electrons' damping isn't calculated, but taken as 0.1 eV. The transitions between bands are smeared by 0.1 eV, and their lifetimes, which would smooth peaks and dips, are left out.", "A reflectance is a flat surface's at normal incidence, and the colour is that of its mirror reflection in daylight. They and ε are means over polarisations. The film is free-standing and has that mean ε, and the sunlight is AM1.5G. The sphere is far smaller than the wavelength, and a value for a range is a mean over photon energy.", "The lowest plasmon is taken as the first energy at which ε₁ rises through zero with an ε₂ under 2, or under 5 if that zero is sharp."], "structure": {"cell": {"a": 3.9, "c": 3.777}, "sites": [["W", "1a", 0, 0, 0], ["Ru", "2e", 0, 0.5, 0.5], ["Pt", "1c", 0.5, 0.5, 0]], "relaxed_in": "r²SCAN", "starting_structure": "a calculated one from the Alexandria database"}, "values": {"unscreened_plasma_energy_of_free_electrons_eV": 5.66, "least_unscreened_plasma_energy_over_polarisations_eV": 5.29, "polarisation_of_plasmon_and_onset": "none, as they are those of the mean ε", "lowest_plasmon_eV": null, "interband_onset_eV": null, "reflectance_percent": {"450 nm": 65, "550 nm": 67, "633 nm": 69, "650 nm": 69}, "permittivity_at_633_nm": {"ε1": -5.6, "ε2": 51}, "interband_ε2": {"0.5 eV": 32, "0.75 eV": 44, "1 eV": 61, "1.25 eV": 74, "1.5 eV": 55, "2 eV": 48, "3 eV": 31, "5 eV": 10}, "plasmonic_quality_−ε1/ε2_at_633_nm": 0.11, "colour_CIELAB": {"L*": 86, "a*": 0, "b*": 2, "C*": 2}, "sunlight_absorbed_by_an_opaque_piece_percent": 32, "daylight_through_a_10_nm_film_percent": 8, "width_of_hyperbolic_range_eV": 0.0, "absorption_of_a_small_sphere_in_water_um2_per_um3": {"400 to 700 nm": 6.9, "700 to 1350 nm": 2.2}, "mean_interband_ε2_from_800_to_2500_nm": 56}, "ground_state": {"method": "r²SCAN", "program": "dft", "energy_above_hull_meV_per_atom": 69, "magnetic_order": "none"}, "notes_on_the_results": {"notes": ["The free electrons' plasma energy is 5.66 eV (5.8 across c and 5.3 along c). The mean ε₁ first rises through zero at 0.64 eV, but with an ε₂ of 50 that is too damped to count as a plasmon. The mean ε has no plasmon up to 24 eV.", "Up to 8 eV, the mean ε₂ of the transitions between bands has a local peak of 77 at 1.2 eV. It is already over 1 at 0.3 eV, the lowest energy that is looked at, so no onset is given.", "The absorption of a small sphere of it in water has no strong, clear peak between 0.5 and 5 eV, but rises to 33 μm² per μm³ by 5 eV. The sphere's plasmon needs ε₁ near −3.5 and a small ε₂.", "From 1.34 eV to 1.87 eV, ε₁ is negative for one polarisation and positive for another, and that is the widest of several such stretches. But to count as hyperbolic it has to be larger in size than ε₂ in both, and no such range is 0.05 eV wide. Within that stretch it comes nearest at 1.78 eV, where ε is 7.0 + 58i across c and −7.4 + 59i along c.", "The remaining notes are on the crystal's structure and ground state.", "The crystal lies 69 meV per atom above another structure of this formula, one from our own calculations in space group Cmcm."]}, "run_times": {"this_property": ["r²SCAN single point with independent-particle optics (4 atoms, 1,008 k-points, 252-point k-mesh for the optics, 74 bands, k·p interpolation between the k-points): 33 s on 4 vCPUs (AMD EPYC)."]}}